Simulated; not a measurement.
{"formula": "Ca2Sb2O7", "space_group": "Imma", "property": "point defect", "of": {"defect": "interstitial Ca"}, "method": {"name": "HSE06 supercell at one k-point, with the atoms held where r²SCAN left them after a search in PBEsol, and corrected for its size", "program": "VASP 6.6.1, with our DFT code for the band gap and the permittivities, and pydefect 0.10.1 for the correction", "known_error": "This sort of defect wasn't checked systematically, but donors' levels deeper than 0.1 eV were 0.3 eV from measured ones on average, and anion vacancies' 0.5 eV."}, "notes": ["Charges from +2 to 0 were calculated, in a supercell of 88 atoms whose images lie 10.5 Å apart. There, at one mean-value k-point, away from Γ, VASP relaxed six defect structures with PBEsol, and then, with r²SCAN, the best at each charge that the defect held. A relaxation stops, often at its first step in the second functional, once it is predicted to gain under 4 meV more in the first or 8 meV in the second, and that gain is counted. One that runs out of steps may have up to 50 meV left. The size correction (after Kumagai and Oba) uses a static permittivity of 12 to 21 by axis.", "Only its likeliest places were calculated, so a lower one may have been missed. Only the nearest neighbours are listed, so longer bonds may be left out.", "The remaining notes are on the crystal's structure and ground state.", "The gap in r²SCAN is typically 20 to 30% too narrow, by our tests."], "caution": "Some of these results are doubtful; see the notes after them.", "values": {"host_band_gap_eV": 3.78, "stable_charges": null, "transition_levels": [{"charges": "+2/+1", "above_valence_band_eV": null, "below_conduction_band_eV": null}, {"charges": "+1/0", "above_valence_band_eV": null, "below_conduction_band_eV": null}]}, "structure": {"cell": {"a": 7.314, "b": 10.228, "c": 7.479}, "sites": [["Ca", "4a", 0, 0, 0], ["Ca", "4c", 0.25, 0.25, 0.25], ["Sb", "4b", 0, 0, 0.5], ["Sb", "4d", 0.25, 0.25, 0.75], ["O", "4e", 0, 0.25, 0.8472], ["O", "8h", 0, 0.0938, 0.2713], ["O", "16j", 0.2086, 0.1182, 0.5634]], "relaxed_in": "r²SCAN", "starting_structure": "a calculated one from the Materials Project"}, "ground_state": {"method": "r²SCAN", "program": "our DFT code", "energy_above_hull_meV_per_atom": 0, "magnetic_order": "none"}, "notes_on_the_results": {"notes": ["VASP then ran HSE06 on two of the defect's structures and on the perfect cell, with the atoms held. Those are the states that were stable in r²SCAN or might become so, and the hybrid hasn't tested any other charge. The valence-band top is the perfect cell's highest level, moved by r²SCAN's step from its k-point to the true top, and the gap of 3.8 eV is HSE06's by our DFT code. These values leave out spin–orbit coupling, which hardly changes the ground state's gap.", "As the Fermi level rises through the gap, the defect's charge seems to go from +2 to +1, then 0. (+2/+1) isn't settled: at a charge of +1, the study in r²SCAN, with self-interaction taken out, traps its electron, and the hybrid binds it less than that study does, and by under 0.6 eV if at all, on a structure from that study. (+1/0) isn't settled: at a charge of +1, the study in r²SCAN, with self-interaction taken out, traps its electron, and the hybrid binds it less than that study does, and by under 0.6 eV if at all, on a structure from that study. It isn't known whether the defect can turn negative.", "Counting from the valence-band top, the study from r²SCAN's energies, in the same gap, has (+2/+1) at 3.21 eV; (+1/0) not settled. That study's energy at a charge of +1 isn't plain r²SCAN's, whose self-interaction tends to spread a carrier. The trapped electron's energy is taken from its orbital, as calculated in the same structure without that carrier. Not all of that study's levels are settled.", "At a charge of +2, it has 6 O at 2.15 to 2.25 Å.", "With self-interaction taken out, the study in r²SCAN traps an electron 0.58 eV from the conduction-band bottom, at a charge of +1. Methods can differ by half an eV or more on such a carrier, even on one structure.", "These further numbers aren't settled. A state at a charge of +1 isn't counted, since a carrier is bound less than in r²SCAN with its self-interaction taken out. If it is counted, then by HSE06's own states, at +2 and +1, (+2/+1) lies 0.01 eV below the conduction-band bottom.", "HSE06 often makes so wide a gap too narrow, by a few tenths of an eV or, in the widest, by over 2 eV, so levels may lie further from one edge or both than is given, and one just inside the true gap may be missed.", "The remaining notes are on the crystal's structure and ground state.", "Only estimates put some other structures of this formula higher, so one may still be lower. They rest partly on a stored DFT result in our DFT code's r²SCAN+rVV10, shifted by a fit to the scale of our DFT code's r²SCAN, and partly on structures that a learned potential relaxed, and DFT didn't."]}, "run_times": {"this_property": ["Our DFT code, r²SCAN single point (22 atoms, 45 k-points): 6 s on 4 vCPUs (Intel Xeon 6975P-C).", "Our DFT code, HSE06 single point with band energies (22 atoms, 45 k-points, bands at 2 k-points): 1.9 min on 16 vCPUs (AMD EPYC).", "Our DFT code, r²SCAN single point with band energies (22 atoms, 4×4×4 k-mesh, bands at 4 k-points): 14 s on 4 vCPUs (Intel Xeon 6975P-C).", "Our DFT code, r²SCAN DFPT Γ-point phonons, permittivity and Born charges with their ground state (22 atoms, 45 k-points, further k-points of its own for the field's response): 55 s on 16 vCPUs (AMD EPYC).", "pydefect, finite-size charge corrections, 11 runs: 2 to 3 s each on 4 vCPUs, summing to 27 s.", "Its runs, timed or not, include those on the perfect crystal, and the semilocal search for the defect's structures."]}}